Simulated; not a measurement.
{"material": "amorphous Ge₅Se₈₁S₁₄", "family": "infrared chalcogenide glasses", "design": {"base": "Se", "second": "Ge", "second_percent": 5, "third": "S", "third_percent": 14, "fourth": null, "fourth_percent": 0}, "nominal_atomic_percent": {"Ge": 5.0, "S": 14.0, "Se": 81.0}, "method": "One cell of this glass, which learned potentials quenched from the melt and DFT then relaxed. One cell's values scatter about the glass's. The melts were cooled under a load, which was chosen to bring six trial glasses near their measured densities. So fast a quench leaves more disorder than a real glass has, and the composition may really crystallise or unmix. VASP then calculated the cells in r²SCAN+rVV10 at one k-point, without spin. A cell counts as relaxed if no force is over 0.15 eV/Å. A learned potential proposes how the ions follow a strain or a field, and directions in which it slides are pinned. That can leave one cell's modulus a fifth too high. The moduli are Voigt's averages, an upper bound. Neighbours are counted within 0.4 Å of the sum of their covalent radii but not across four-membered rings, and their means are over the atoms. The mean bond length averages each kind of bond's median. The formation energy is from the elements' crystals and molecules, whose runs had their own cutoff and k-meshes, with no correction. The electrons' responses are plain r²SCAN's. The spectrum is of independent electrons on a finer mesh, with the empty bands raised by HSE06's shift. Tauc's line is fitted where α is 100,000 to 400,000 per cm. The index is at 1550 nm, from that spectrum alone. The index leaves out the defects' absorption, below the Tauc gap or under 0.25 eV in r²SCAN. A nearly gapless cell's index can be a fifth from the others'.", "check_against_measurements": {"summary": "Against measurements on chalcogenide films and glasses, this method's mean error, and its root-mean-square error in a change, were: density 3% low and 4% (32 cases, and 1 with no value); Young's modulus 14% low and 20% (32 cases); index 7% high and 11% (18 cases); dielectric constant κ 4% high and 24% (8 cases, and 2 with no value); Tauc gap 22% low and 29% (27 cases). Over amorphous materials of all sorts, they were 1% high and 2% for 50 bond lengths, and 1% high and 13% for 53 coordination numbers. Between like materials the Tauc gap did no better than predicting no change. There were too few cases to judge dielectric constant κ. No formation energy or thermal conductivity was compared.", "properties": {"density": {"bar": "met", "least_change_taken_as_resolved": "10%"}, "Young's modulus": {"bar": "missed, with an error in a change of 20%, against a bar of 13% and 44% for predicting no change", "least_change_taken_as_resolved": "22%"}, "refractive index": {"bar": "missed, with an error in a change of 11%, against a bar of 3.5% and 22% for predicting no change", "least_change_taken_as_resolved": "13%"}, "mean bond length": {"bar": "missed, with an error in a change of 2.7% among films, against a bar of 2% and 22% for predicting no change", "least_change_taken_as_resolved": "4%"}, "mean coordination number": {"bar": "missed, with an error in a change of 13% (15% among films), against a bar of 10% and 69% for predicting no change", "least_change_taken_as_resolved": "17%"}}, "failed": {"Tauc gap, between like materials": "an error in a change of 29%, against a bar of 9% and 24% for predicting no change"}}, "atoms_in_the_cell": {"Ge": 5, "S": 14, "Se": 81}, "density_g_per_cm3": 3.952, "youngs_modulus_gpa": 11.136, "mean_coordination": 2.1, "mean_bond_length_angstrom": 2.32, "formation_energy_ev_per_atom": 0.05, "static_dielectric_constant": 7.362, "refractive_index": 2.53, "tauc_gap_ev": 1.542, "bulk_modulus_gpa": 10.653, "shear_modulus_gpa": 4.2, "electronic_dielectric_constant": 6.366, "hse06_gap_between_levels_at_gamma_ev": 1.893, "failures": [], "structure_from_the_learned_potential": {"cubic_cell_side_angstrom": 14.487, "positions_angstrom": {"Ge": [[10.0, 13.354, 8.875], [7.759, 13.796, 10.745], [4.026, 6.544, 7.751], [7.526, 7.552, 3.841], [13.282, 14.025, 7.727]], "S": [[12.323, 13.244, 2.222], [6.098, 5.778, 7.372], [12.941, 9.828, 4.377], [12.208, 2.301, 13.737], [2.956, 10.99, 2.97], [13.367, 13.229, 9.833], [9.864, 0.099, 10.762], [11.146, 6.818, 10.863], [1.192, 4.137, 2.908], [14.115, 12.562, 6.254], [8.991, 7.541, 2.129], [2.532, 12.016, 14.154], [1.897, 0.641, 4.586], [3.21, 2.054, 9.349]], "Se": [[4.975, 9.321, 12.925], [2.498, 0.862, 12.793], [9.938, 3.381, 8.646], [0.846, 0.916, 14.455], [4.427, 3.34, 13.962], [0.282, 1.385, 7.715], [1.342, 7.637, 9.557], [7.715, 3.449, 9.426], [5.425, 12.858, 4.839], [11.048, 5.276, 0.518], [10.567, 1.266, 0.305], [6.906, 1.189, 0.668], [1.585, 12.163, 1.718], [7.63, 0.977, 5.967], [10.345, 2.954, 4.86], [4.534, 3.74, 10.183], [3.006, 9.01, 14.135], [12.175, 6.343, 4.899], [4.908, 10.61, 7.848], [3.122, 3.555, 6.034], [8.827, 7.833, 5.86], [3.572, 4.585, 12.102], [4.813, 5.918, 2.2], [14.022, 3.262, 4.02], [5.931, 4.915, 0.355], [13.965, 9.964, 0.299], [12.858, 11.139, 9.415], [14.017, 11.635, 13.117], [6.734, 8.557, 14.268], [10.034, 4.524, 6.587], [11.05, 14.413, 7.049], [10.277, 7.174, 8.828], [7.249, 10.143, 1.462], [13.388, 3.262, 7.822], [0.49, 6.607, 0.442], [11.962, 8.474, 7.836], [6.311, 5.506, 3.972], [9.828, 5.477, 2.476], [3.687, 7.612, 9.863], [0.413, 4.137, 11.089], [2.189, 5.044, 7.493], [4.642, 13.761, 2.817], [11.273, 0.675, 2.492], [6.135, 9.419, 3.396], [12.72, 8.668, 13.217], [9.476, 4.91, 13.285], [8.612, 12.491, 13.898], [8.18, 9.864, 6.757], [2.608, 11.705, 10.51], [0.538, 4.302, 0.786], [6.78, 9.41, 8.607], [6.234, 0.992, 11.439], [4.173, 8.138, 5.966], [7.703, 13.368, 4.922], [12.989, 7.941, 3.305], [7.537, 11.755, 11.937], [8.143, 2.459, 4.251], [10.463, 11.108, 9.424], [7.648, 13.291, 8.428], [0.418, 6.481, 11.382], [1.543, 10.767, 8.672], [1.918, 8.672, 5.403], [6.973, 13.23, 0.879], [11.787, 12.198, 13.05], [14.467, 0.942, 3.607], [12.865, 3.545, 10.094], [13.526, 0.771, 12.906], [7.141, 5.734, 9.328], [13.369, 6.866, 6.831], [3.582, 1.317, 3.3], [4.226, 1.875, 7.474], [2.823, 6.646, 14.418], [2.192, 8.894, 3.109], [10.838, 11.627, 2.178], [1.658, 12.539, 7.063], [7.783, 1.676, 13.09], [10.787, 9.932, 13.143], [10.936, 10.768, 4.363], [9.4, 6.989, 12.201], [3.89, 13.665, 13.777], [4.609, 12.376, 9.348]]}}, "structure_relaxed_by_dft": {"cubic_cell_side_angstrom": 14.468, "positions_angstrom": {"Ge": [[10.265, 13.323, 8.631], [7.932, 13.443, 10.525], [4.009, 6.56, 7.81], [7.594, 7.659, 3.91], [13.444, 14.086, 7.585]], "S": [[12.187, 12.989, 1.938], [6.104, 5.843, 7.394], [12.954, 9.917, 4.745], [11.749, 2.121, 13.582], [2.858, 11.124, 3.04], [13.498, 13.257, 9.676], [9.992, 14.367, 10.621], [10.878, 5.93, 10.976], [1.108, 4.165, 3.012], [14.347, 12.557, 6.204], [9.124, 7.73, 2.241], [2.446, 12.176, 14.224], [1.937, 0.601, 4.652], [3.17, 2.116, 9.363]], "Se": [[4.894, 9.498, 13.075], [2.138, 1.026, 12.929], [9.872, 3.167, 8.547], [0.376, 0.859, 0.013], [4.156, 3.574, 14.108], [0.464, 1.465, 7.677], [1.348, 7.707, 9.549], [7.636, 3.386, 9.275], [5.444, 12.863, 4.623], [10.997, 5.134, 0.744], [10.252, 1.16, 0.444], [6.511, 1.252, 0.141], [1.454, 12.239, 1.767], [7.644, 0.899, 5.976], [10.223, 2.98, 4.727], [4.645, 3.593, 10.361], [2.856, 9.182, 14.174], [12.295, 6.328, 5.043], [4.864, 10.771, 7.675], [3.351, 3.637, 6.029], [8.808, 7.732, 6.004], [3.568, 4.715, 12.069], [4.732, 6.169, 2.292], [13.983, 3.144, 4.084], [5.786, 5.04, 0.466], [13.737, 9.919, 0.317], [13.292, 11.121, 9.232], [13.962, 11.347, 12.85], [6.644, 8.693, 14.416], [10.106, 4.433, 6.592], [11.242, 0.175, 6.923], [10.377, 6.81, 9.031], [7.269, 10.282, 1.577], [13.493, 3.289, 7.641], [0.429, 6.656, 0.584], [12.17, 8.151, 8.254], [6.285, 5.659, 3.992], [9.936, 5.679, 2.731], [3.697, 7.642, 9.919], [0.407, 4.209, 10.976], [2.207, 4.998, 7.476], [4.642, 13.952, 2.693], [11.386, 0.537, 2.405], [6.234, 9.57, 3.559], [12.58, 8.367, 13.461], [9.223, 4.777, 13.67], [8.699, 12.618, 13.766], [8.285, 9.766, 7.003], [2.992, 12.282, 10.481], [0.381, 4.365, 0.893], [6.566, 9.438, 8.606], [6.257, 0.596, 10.983], [4.074, 8.172, 6.012], [7.711, 13.364, 4.746], [13.076, 8.075, 3.604], [7.774, 11.498, 11.893], [7.961, 2.526, 4.33], [10.893, 11.075, 8.691], [7.934, 12.889, 8.22], [0.316, 6.533, 11.289], [1.749, 11.05, 8.99], [1.814, 8.462, 5.238], [7.0, 13.352, 0.669], [11.746, 11.825, 12.607], [0.048, 0.87, 3.581], [12.864, 3.594, 9.887], [13.076, 0.524, 12.92], [7.152, 5.702, 9.341], [13.518, 6.669, 7.019], [3.587, 1.448, 3.456], [4.216, 1.835, 7.535], [2.737, 6.792, 14.355], [2.332, 8.942, 3.021], [10.696, 11.436, 2.386], [1.856, 12.653, 7.107], [7.548, 1.729, 12.627], [10.731, 9.617, 12.744], [10.962, 10.916, 4.658], [9.247, 6.705, 12.384], [3.675, 13.962, 13.945], [4.841, 12.758, 8.929]]}}, "run_times": ["melt and quench on a learned NEP in LAMMPS, and an anneal on PET-MAD-S 1.6, 6 runs (100 atoms): 1,401 to 1,652 s each on 4 vCPUs (AMD EPYC).", "r²SCAN+rVV10 relaxation in VASP, 6 runs (100 atoms): 949 to 3,535 s each on 16 vCPUs (AMD EPYC).", "r²SCAN response to a field in VASP, 4 runs (100 atoms): 1,326 to 3,367 s each on 16 vCPUs (AMD EPYC, Intel Xeon).", "r²SCAN+rVV10 force constants in VASP, 4 runs (100 atoms): 796 to 1,245 s each on 16 vCPUs (AMD EPYC, Intel Xeon).", "r²SCAN+rVV10 elastic constants in VASP, with no result, 2 runs: 1,496 to 1,922 s each on 16 vCPUs (AMD EPYC).", "HSE06 levels in VASP, 4 runs (100 atoms): 222 to 381 s each on 16 vCPUs (AMD EPYC, Intel Xeon).", "r²SCAN optical spectrum in VASP, 4 runs (100 atoms): 582 to 1,056 s each on 16 vCPUs (AMD EPYC).", "r²SCAN+rVV10 elastic constants in VASP, 4 runs (100 atoms): 1,508 to 2,652 s each on 16 vCPUs (AMD EPYC)."]}